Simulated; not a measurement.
{"material": "amorphous SiO₂/largely crystalline HfO₂ with an oxide layer of 75% Po and 25% La", "family": "dipole layers between amorphous silica and largely crystalline hafnia", "design": {"dopant": "La", "codopant": "Po", "share": 75}, "added_cations_1e14_per_cm2": {"La": 1.81, "Po": 5.44}, "method": "Learned potentials made this structure. NEP89 quenched the two films, and PET-MAD relaxed them, and then, with every mass set to 25 u, melted the middle of the stack at 5000 K, held it at 3200 K for 4.5 ps, cooled it to 1400 K in 9 ps and then to 100 K, and relaxed it. r²SCAN at 500 eV (PAW, Γ point, dipole correction) then relaxed it for up to 12 steps, towards 0.12 eV/Å. Atoms tagged 0 stayed where the potentials put them, and those tagged 2 moved as one body. The undoped stacks' and crystalline oxides' values were calculated beforehand in the DFT code, with the same PAW files. A threshold shift is the vacuum step of a blank, which is the same stack with a layer of HfO₂, less this stack's.", "check_against_measurements": "This method missed its check: for six elements, differences between mean shifts were 0.32 V off, where 0.25 was allowed and predicting no change gives 0.44. That supports a large change's direction, and not its size. The other quantities are unchecked. No measured shift was compared for Po.", "limits": "There is no silicon channel, gate metal or fixed charge, and the layer was put at the interface by hand. The potentials have no explicit long-range electrostatics. PET-MAD's energies favour large dipoles more than r²SCAN's do, so it probably exaggerates differences between layers. The slab's free faces can set its gap. The melt's height is fixed by an assumed volume for each oxide, which the added thickness mostly repeats.", "note": "This is one small glass. Its step scatters from glass to glass by 0.6 to 1.2 V, depending on the layer, so only the mean of many is a prediction. A state's shares are as the DFT code divides it among the atoms, and another division would give other shares.", "zero_of_the_shifts": "The blank only adds HfO₂ to HfO₂, which should shift nothing, yet its vacuum step lies 0.26 ± 0.05 V from that of the stack with no layer, for an unknown cause. So the zero of these shifts is unsure by about that much, and those from the blank were mostly more negative than the measured ones.", "threshold_shift_of_all_cells_V": {"mean": -0.697, "standard_error": 0.066, "cells": 127, "mean_from_the_stack_with_no_layer": -0.438}, "r2SCAN": {"vacuum_step_hafnia_less_silica_eV": -0.156, "slab_gap_eV": 2.201, "highest_filled_state_shares": {"O": 0.94, "Si": 0.01, "Hf": 0.04, "Po": 0.01, "La": 0.0}, "lowest_empty_state_shares": {"O": 0.46, "Si": 0.05, "Hf": 0.0, "Po": 0.49, "La": 0.0}, "threshold_shift_V": -1.698, "largest_force_left_eV_per_angstrom": 0.091, "dopants": {"La": {"effective_coordination_number": 5.05, "oxygen_bond_angstrom": 2.437, "share_of_its_oxygens_on_Si": 0.5, "share_of_its_oxygens_on_Hf": 0.3}, "Po": {"effective_coordination_number": 3.74, "oxygen_bond_angstrom": 2.086, "share_of_its_oxygens_on_Si": 0.52, "share_of_its_oxygens_on_Hf": 0.43}}, "Si_O_Si_bridges": 40, "oxygens_on_one_Si": 17, "O_O_bonds": 0}, "structure_from_the_learned_potentials": {"cell_angstrom": [10.5, 10.5, 30.0], "elements": "O O O O O O O O O O Si O O Si O Si O Si Si Si O O Si O Si Si O O O O O O O O O Si Si Si Si O O O O Si Si Si Si O O O O O O Si O Si Si Si O Si Si O O O Si O O O O O O O Hf O O Hf O O O Hf Hf O Hf O Hf Hf Hf Hf O Hf O O Hf O O O Hf Hf Hf O O O O O O O O O O O O Hf Hf O Hf Hf O O O Hf O O Hf O O O O O Hf O O O O O O Hf O O Hf O O O O Hf O O O Po O La O O Po Po O O O O O La Po O Po Po O O O", "tags": "00000010100110011001011100111000000101111111001101010010101110101011111111121122221111221121212211222221111222121122121111112121212212212211222211111111111111111111111", "positions_angstrom": [[5.554, 1.892, 6.404], [6.562, 4.452, 5.895], [10.26, 9.547, 7.841], [0.335, 1.472, 8.96], [4.855, 10.169, 7.768], [3.696, 0.195, 5.427], [0.203, 4.304, 12.645], [0.95, 10.071, 5.514], [0.608, 6.796, 14.933], [6.982, 8.707, 7.869], [5.445, 3.518, 6.698], [1.055, 3.038, 14.702], [5.763, 9.372, 10.197], [2.313, 3.588, 6.331], [0.058, 5.784, 8.107], [4.293, 6.52, 9.792], [5.798, 4.224, 17.565], [0.138, 5.9, 6.492], [1.889, 1.726, 8.563], [10.234, 3.654, 14.042], [4.656, 7.613, 8.673], [2.712, 6.148, 9.413], [9.571, 6.428, 14.587], [7.917, 3.886, 9.994], [2.177, 0.62, 5.888], [10.296, 10.442, 9.17], [8.495, 7.322, 15.297], [1.761, 2.487, 11.754], [0.38, 0.647, 12.935], [8.821, 9.131, 5.81], [3.919, 3.954, 6.24], [5.776, 3.847, 8.288], [0.394, 7.495, 6.142], [2.238, 0.575, 7.496], [6.264, 9.827, 5.628], [5.635, 8.434, 11.533], [7.304, 8.705, 6.256], [2.922, 1.461, 11.359], [1.042, 5.854, 9.477], [6.33, 6.37, 15.589], [8.73, 0.291, 9.625], [5.651, 5.556, 9.955], [2.566, 10.45, 11.874], [5.763, 2.023, 12.602], [7.601, 5.665, 6.338], [6.919, 4.729, 9.092], [5.436, 9.921, 14.228], [4.238, 1.932, 12.112], [7.612, 5.646, 7.96], [4.4, 7.312, 11.26], [9.173, 5.46, 5.891], [4.211, 10.052, 15.286], [2.057, 3.175, 7.879], [10.387, 9.056, 6.298], [0.528, 9.817, 10.45], [5.102, 0.3, 6.284], [7.042, 7.948, 15.956], [5.566, 8.991, 8.634], [1.023, 4.424, 10.233], [1.025, 9.995, 12.015], [9.433, 0.792, 13.688], [7.103, 7.134, 5.801], [0.561, 8.584, 12.653], [1.957, 2.213, 5.465], [1.542, 4.097, 11.748], [1.336, 4.87, 5.981], [6.984, 7.636, 11.873], [6.675, 9.083, 14.798], [4.844, 1.543, 17.104], [0.258, 6.941, 10.394], [2.966, 1.496, 9.746], [5.046, 9.297, 12.775], [1.439, 3.251, 19.219], [5.452, 8.205, 16.875], [1.46, 4.606, 20.699], [1.409, 7.28, 23.04], [8.426, 0.312, 12.498], [8.374, 9.821, 20.257], [8.409, 5.914, 24.516], [10.159, 4.615, 24.145], [4.912, 2.031, 23.043], [4.912, 5.911, 24.512], [10.064, 0.502, 20.355], [8.436, 7.067, 20.939], [10.181, 0.906, 16.905], [10.218, 5.849, 20.403], [6.657, 9.864, 24.142], [6.662, 4.618, 24.143], [10.326, 10.091, 18.39], [6.802, 0.751, 20.402], [6.658, 8.391, 22.75], [8.496, 1.719, 21.024], [1.408, 2.029, 23.044], [1.409, 7.111, 20.875], [1.408, 8.72, 24.565], [8.407, 0.662, 24.52], [2.951, 0.52, 20.444], [8.33, 8.236, 18.967], [10.157, 9.865, 24.143], [3.16, 3.14, 22.759], [10.159, 3.141, 22.757], [8.406, 8.72, 24.562], [4.913, 3.471, 24.57], [3.005, 7.0, 18.894], [1.218, 2.422, 17.219], [5.073, 4.464, 20.337], [6.974, 6.78, 18.814], [4.906, 0.662, 24.515], [10.159, 8.391, 22.753], [3.159, 8.392, 22.753], [1.47, 0.35, 15.801], [8.409, 7.279, 23.038], [3.246, 5.748, 20.364], [8.37, 4.595, 20.335], [4.908, 7.279, 23.038], [3.16, 4.615, 24.145], [1.318, 1.827, 20.85], [1.41, 5.91, 24.513], [10.17, 7.367, 18.953], [6.603, 5.836, 20.478], [6.107, 3.444, 13.259], [9.436, 4.8, 14.884], [1.549, 8.338, 19.015], [1.294, 9.792, 20.52], [8.41, 3.472, 24.57], [3.545, 6.922, 14.91], [10.156, 5.862, 22.558], [4.472, 4.407, 15.288], [8.409, 2.028, 23.045], [4.879, 1.532, 20.823], [1.408, 3.469, 24.573], [3.152, 0.613, 22.558], [6.816, 2.328, 19.116], [3.159, 5.864, 22.559], [10.155, 0.613, 22.56], [4.807, 3.006, 18.921], [4.909, 8.719, 24.566], [6.656, 0.613, 22.559], [4.727, 9.95, 17.526], [3.132, 4.331, 18.702], [1.406, 0.66, 24.517], [6.661, 5.863, 22.555], [6.662, 3.142, 22.756], [3.158, 9.866, 24.143], [9.417, 0.168, 15.144], [6.557, 1.684, 11.212], [10.428, 4.618, 18.701], [9.286, 7.86, 11.576], [1.873, 8.348, 16.963], [6.413, 2.866, 15.713], [6.041, 10.095, 18.964], [9.153, 2.444, 13.753], [2.021, 8.301, 15.016], [4.638, 6.001, 16.702], [9.251, 6.469, 12.956], [9.94, 2.09, 18.936], [2.858, 4.857, 12.241], [5.928, 0.993, 13.899], [7.881, 8.732, 17.146], [4.778, 5.492, 13.217], [8.528, 1.917, 10.943], [4.916, 6.956, 20.971], [2.541, 2.028, 15.719], [8.523, 3.594, 18.452], [3.052, 1.904, 19.053], [8.567, 2.164, 16.709], [3.258, 9.737, 18.871]]}, "structure_after_r2SCAN": {"cell_angstrom": [10.5, 10.5, 30.0], "elements": "O O O O O O O O O O Si O O Si O Si O Si Si Si O O Si O Si Si O O O O O O O O O Si Si Si Si O O O O Si Si Si Si O O O O O O Si O Si Si Si O Si Si O O O Si O O O O O O O Hf O O Hf O O O Hf Hf O Hf O Hf Hf Hf Hf O Hf O O Hf O O O Hf Hf Hf O O O O O O O O O O O O Hf Hf O Hf Hf O O O Hf O O Hf O O O O O Hf O O O O O O Hf O O Hf O O O O Hf O O O Po O La O O Po Po O O O O O La Po O Po Po O O O", "tags": "00000010100110011001011100111000000101111111001101010010101110101011111111121122221111221121212211222221111222121122121111112121212212212211222211111111111111111111111", "positions_angstrom": [[5.554, 1.892, 6.404], [6.562, 4.452, 5.895], [10.26, 9.547, 7.841], [0.335, 1.472, 8.96], [4.855, 10.169, 7.768], [3.696, 0.195, 5.427], [0.232, 4.263, 12.599], [0.95, 10.071, 5.514], [0.691, 6.744, 14.91], [6.982, 8.707, 7.869], [5.445, 3.518, 6.698], [1.253, 3.044, 14.611], [5.749, 9.372, 10.196], [2.313, 3.588, 6.331], [0.058, 5.784, 8.107], [4.303, 6.509, 9.791], [5.966, 4.167, 17.521], [0.138, 5.9, 6.492], [1.889, 1.726, 8.563], [10.365, 3.605, 14.026], [4.656, 7.613, 8.673], [2.721, 6.133, 9.411], [9.651, 6.346, 14.635], [7.902, 3.848, 9.986], [2.177, 0.62, 5.888], [10.296, 10.442, 9.17], [8.58, 7.176, 15.426], [1.769, 2.42, 11.716], [0.518, 0.551, 12.98], [8.821, 9.131, 5.81], [3.919, 3.954, 6.24], [5.776, 3.847, 8.288], [0.394, 7.495, 6.142], [2.238, 0.575, 7.496], [6.264, 9.827, 5.628], [5.677, 8.392, 11.51], [7.304, 8.705, 6.256], [2.96, 1.42, 11.328], [1.054, 5.817, 9.469], [6.361, 6.286, 15.523], [8.736, 0.322, 9.619], [5.671, 5.562, 9.935], [2.63, 10.384, 11.779], [5.787, 1.948, 12.618], [7.601, 5.665, 6.338], [6.919, 4.729, 9.092], [5.525, 9.815, 14.237], [4.258, 1.882, 12.125], [7.612, 5.646, 7.96], [4.436, 7.278, 11.261], [9.173, 5.46, 5.891], [4.325, 9.946, 15.312], [2.057, 3.175, 7.879], [10.387, 9.056, 6.298], [0.504, 9.797, 10.451], [5.102, 0.3, 6.284], [7.113, 7.86, 15.991], [5.566, 8.991, 8.634], [1.039, 4.367, 10.186], [1.097, 9.927, 11.989], [9.554, 0.73, 13.686], [7.103, 7.134, 5.801], [0.651, 8.512, 12.618], [1.957, 2.213, 5.465], [1.565, 4.037, 11.699], [1.336, 4.87, 5.981], [7.07, 7.644, 11.768], [6.774, 8.966, 14.777], [5.072, 1.473, 17.093], [0.258, 6.876, 10.407], [3.001, 1.505, 9.716], [5.102, 9.206, 12.788], [1.618, 3.217, 19.207], [5.585, 8.092, 16.908], [1.673, 4.558, 20.687], [1.612, 7.243, 23.012], [8.572, 0.277, 12.462], [8.546, 9.777, 20.267], [8.611, 5.878, 24.488], [10.362, 4.578, 24.117], [5.114, 1.994, 23.016], [5.114, 5.875, 24.485], [10.232, 0.459, 20.342], [8.629, 7.041, 20.892], [10.255, 0.852, 16.897], [10.411, 5.817, 20.385], [6.86, 9.827, 24.114], [6.864, 4.582, 24.115], [10.363, 10.03, 18.361], [6.994, 0.71, 20.402], [6.86, 8.355, 22.723], [8.686, 1.696, 20.981], [1.611, 1.993, 23.017], [1.622, 7.065, 20.837], [1.61, 8.683, 24.538], [8.61, 0.625, 24.492], [3.126, 0.477, 20.412], [8.55, 8.224, 18.922], [10.36, 9.829, 24.116], [3.363, 3.104, 22.731], [10.362, 3.105, 22.729], [8.609, 8.684, 24.535], [5.115, 3.435, 24.542], [3.215, 6.911, 18.845], [1.301, 2.46, 17.18], [5.292, 4.443, 20.258], [7.252, 6.683, 18.735], [5.108, 0.625, 24.487], [10.362, 8.354, 22.725], [3.362, 8.356, 22.725], [1.551, 0.344, 15.811], [8.611, 7.243, 23.01], [3.463, 5.688, 20.348], [8.547, 4.534, 20.349], [5.111, 7.243, 23.011], [3.363, 4.578, 24.118], [1.513, 1.784, 20.813], [1.612, 5.874, 24.486], [10.372, 7.324, 18.934], [6.812, 5.835, 20.449], [6.149, 3.362, 13.272], [9.564, 4.714, 14.903], [1.761, 8.257, 19.01], [1.47, 9.757, 20.452], [8.612, 3.436, 24.542], [3.584, 6.845, 14.945], [10.359, 5.826, 22.53], [4.451, 4.275, 15.334], [8.612, 1.992, 23.017], [5.052, 1.518, 20.765], [1.611, 3.432, 24.545], [3.354, 0.577, 22.531], [7.001, 2.277, 19.086], [3.362, 5.828, 22.531], [10.357, 0.576, 22.532], [4.984, 2.917, 18.911], [5.111, 8.683, 24.538], [6.859, 0.577, 22.531], [4.934, 9.884, 17.542], [3.327, 4.257, 18.664], [1.609, 0.624, 24.49], [6.863, 5.827, 22.528], [6.864, 3.105, 22.728], [3.36, 9.83, 24.116], [9.49, 0.09, 15.13], [6.594, 1.608, 11.236], [10.605, 4.58, 18.713], [9.353, 7.8, 11.621], [1.932, 8.289, 16.963], [6.567, 2.756, 15.723], [6.221, 10.039, 18.985], [9.299, 2.378, 13.748], [2.103, 8.226, 15.042], [4.768, 5.86, 16.734], [9.264, 6.449, 13.019], [10.114, 2.03, 18.908], [2.887, 4.797, 12.163], [5.999, 0.892, 13.877], [7.968, 8.739, 17.13], [4.738, 5.407, 13.311], [8.533, 1.883, 10.959], [5.12, 6.935, 20.923], [2.61, 2.017, 15.742], [8.69, 3.552, 18.504], [3.21, 1.816, 18.964], [8.685, 2.142, 16.684], [3.458, 9.66, 18.856]]}, "run_times": ["melt and quench of 2 cells with the learned potential PET-MAD, 64 runs (167 atoms): 2,121 to 5,614 s each on 4 vCPUs (AMD EPYC, Intel Xeon).", "r²SCAN relaxation, 128 runs (167 atoms): 525 to 2,650 s each on 16 vCPUs (AMD EPYC, Intel Xeon).", "HSE06 single point, 4 runs (167 atoms): 605 to 1,013 s each on 16 vCPUs (AMD EPYC)."]}